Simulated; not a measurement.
{"formula": "BaCa(CO3)2", "space_group": "P2_1/m", "property": "refractive index and optical absorption", "method": {"name": "r²SCAN by independent particles, moved to HSE06's gap, without excitons, local fields, phonons or spin–orbit coupling", "program": "dft", "known_error": "In our tests on 54 crystals with direct gaps over 1.2 eV, it missed the refractive index measured below the gap by 3% on average, while Abbe numbers were about a quarter too high, and absorption near the edge was often only half the measured."}, "notes": ["Local fields, which are strong in a molecule or a molecular ion, would lower the index most along its bonds, and can halve the birefringence, though they hardly changed a carbonate's.", "The onsets share the error of HSE06's gap. In our tests on 19 crystals other than halides to which it gave over 6 eV, HSE06 missed the measured gap, mostly an edge of absorption, by 0.65 eV on average, and was usually too narrow.", "Coordinates of k are in the reciprocal axes of the conventional cell.", "The remaining notes are on the crystal's structure and ground state.", "The gap in r²SCAN is typically 20 to 30% too narrow, by our tests."], "structure": {"cell": {"a": 6.54, "b": 5.248, "c": 8.093, "beta": 106.2}, "sites": [["Ba", "2e", 0.2102, 0.25, 0.3518], ["Ca", "2e", 0.3038, 0.25, 0.8767], ["C", "2e", 0.7478, 0.25, 0.399], ["C", "2e", 0.7531, 0.25, 0.8854], ["O", "2e", 0.64, 0.25, 0.5086], ["O", "2e", 0.9374, 0.25, 0.8638], ["O", "4f", 0.1923, 0.5382, 0.6538], ["O", "4f", 0.3475, 0.5393, 0.1064]], "relaxed_in": "r²SCAN", "starting_structure": "a measured one from the Crystallography Open Database"}, "values": {"refractive_index_at_long_wavelengths": 1.65, "electronic_permittivity": 2.73, "refractive_index_at_589_nm": 1.67, "refractive_index_at_589_nm_by_polarisation": {"at 41° from c": 1.56, "along b": 1.71, "at 25° from a": 1.72}, "birefringence_at_long_wavelengths": 0.147, "birefringence_at_589_nm": 0.154, "abbe_number": 66, "onset_of_direct_absorption_at_1_per_μm_eV": 7.45, "onset_above_band_gap_eV": 0.73, "onset_of_direct_absorption_at_10_per_μm_eV": 8.2, "direct_absorption_at_589_nm_per_μm": 0, "efficiency_of_an_ideal_solar_cell_0.5_μm_thick_by_direct_absorption_percent": 0.0}, "measured": ["Measured: refractive index 1.686 (at 589 nm, greatest principal value, mineralogical optical data).", "Measured: refractive index 1.525 (barytocalcite, at 589 nm, least principal value).", "Measured: refractive index 1.528 (barytocalcite, single crystal, at 589 nm, least principal value, natural, minor Sr).", "Measured: refractive index 1.686 (barytocalcite, at 589 nm, greatest principal value).", "Measured: refractive index 1.684 (barytocalcite, at 589 nm, middle principal value)."], "ground_state": {"method": "r²SCAN", "program": "dft", "energy_above_hull_meV_per_atom": 0, "magnetic_order": "none"}, "notes_on_the_results": {"notes": ["Every transition is moved up by 1.33 eV, which makes the least direct gap 6.76 eV, as in HSE06. The band gap in HSE06 is 6.72 eV, and without phonons nothing is absorbed between the two.", "The transition across r²SCAN's least direct gap, at the zone-boundary point k = (0.5, 0, −0.5), is forbidden or nearly so: its Kane energy 2|p|²/m is under 0.01 eV. The first transition at that point whose mean Kane energy is 1 eV or more lies 1.89 eV higher.", "Direct absorption that is under 1 per μm, but can still matter in a thick piece, begins at the least direct gap of 6.76 eV.", "Some polarisation reaches 1 per μm at 7.33 eV, and at 7.78 eV all of them do, a spread of 0.45 eV.", "Up to 14 eV, the mean ε₂, smoothed, has a peak of 5.0 at 9.1 eV."]}, "run_times": {"this_property": ["HSE06 single point with band energies (20 atoms, 24 k-points, bands at 2 k-points): 76 s on 16 vCPUs (AMD EPYC).", "r²SCAN single point with independent-particle optics, 2 runs (20 atoms, 72 k-points): 28 s (1 k-point for the optics, 58 empty bands) and 14 min (79 empty bands) on 4 vCPUs (Intel Xeon).", "Together these used 77 vCPU-minutes."]}}